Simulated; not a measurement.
{"material": "amorphous Al₈₉Si₁₁ oxide", "nominal_atomic_percent": {"Al": 34.83, "O": 60.86, "Si": 4.31}, "how_its_cells_were_made": "The learned potential PET-MAD-S 1.6 cooled 6 melts of about 98 atoms (starting temperature 3200 to 3500 K) at 70 to 78 K/ps, with its pressure corrected to DFT's, to 45% of their starting temperature, and then to 300 K in a few ps. VASP, in r²SCAN+rVV10 without spin, then relaxed each glass's atoms and volume at 0 K. Springs kept the hot anions from pairing. So fast a quench leaves more disorder than a real glass has, and the composition may really crystallise or unmix.", "cell": "Number 4 of 6. One cell's values scatter about the glass's.", "atoms_in_the_cell": {"Al": 36, "O": 62, "Si": 4}, "structure": {"method": "A learned potential's quench, last relaxed in r²SCAN+rVV10 by our DFT code.", "cubic_cell_side_angstrom": 10.431, "positions_angstrom": {"Al": [[8.79, 2.72, 7.94], [5.09, 4.78, 2.38], [5.92, 3.09, 9.16], [1.38, 10.06, 4.54], [6.72, 3.03, 4.12], [1.23, 7.6, 6.55], [6.74, 5.63, 5.41], [0.65, 3.98, 3.59], [2.3, 10.14, 7.65], [5.21, 8.01, 3.47], [5.14, 1.85, 1.56], [2.16, 1.89, 3.09], [4.93, 3.04, 6.15], [1.34, 8.2, 9.78], [9.22, 6.57, 8.56], [1.03, 3.44, 8.97], [7.34, 0.76, 10.04], [4.6, 0.44, 4.2], [8.47, 5.29, 2.9], [5.17, 9.1, 8.79], [0.09, 5.79, 0.67], [1.98, 2.77, 6.25], [0.45, 6.99, 3.68], [2.94, 5.24, 4.94], [9.95, 4.74, 6.66], [5.97, 6.24, 8.54], [2.18, 7.91, 1.93], [6.25, 9.93, 1.52], [7.26, 5.7, 0.27], [3.7, 1.67, 8.86], [8.25, 8.48, 3.37], [2.54, 3.63, 0.87], [4.27, 6.69, 0.64], [10.24, 0.53, 9.47], [8.11, 9.78, 7.6], [5.88, 8.24, 6.11]], "O": [[9.31, 9.54, 2.57], [2.72, 6.61, 6.07], [10.35, 0.56, 5.18], [1.78, 9.3, 6.2], [1.05, 9.07, 1.02], [3.38, 3.8, 5.91], [2.46, 1.45, 7.32], [4.0, 7.75, 2.23], [8.43, 0.93, 6.86], [6.38, 3.95, 5.84], [6.69, 8.58, 2.56], [0.07, 6.37, 7.23], [6.28, 4.72, 9.54], [4.9, 2.56, 7.82], [5.72, 6.95, 4.74], [1.1, 3.93, 7.25], [1.42, 2.75, 4.59], [8.77, 5.33, 1.11], [7.45, 2.25, 9.03], [3.81, 4.92, 0.99], [2.49, 2.68, 9.69], [10.39, 7.79, 5.25], [1.36, 3.35, 2.17], [9.05, 4.57, 8.23], [4.28, 5.65, 8.02], [1.06, 0.5, 2.86], [9.07, 6.93, 3.26], [5.32, 1.91, 4.84], [3.43, 2.27, 1.88], [7.65, 6.74, 9.37], [7.04, 1.06, 1.29], [7.99, 1.82, 4.33], [10.12, 0.86, 0.7], [2.89, 0.68, 4.36], [9.43, 4.09, 3.55], [10.25, 2.14, 8.77], [7.88, 8.46, 5.15], [5.97, 6.05, 1.42], [4.96, 0.26, 2.45], [5.12, 7.46, 9.64], [8.62, 10.27, 9.22], [1.04, 4.56, 10.32], [9.36, 3.04, 6.21], [6.43, 9.41, 7.48], [5.12, 9.3, 4.76], [1.19, 5.45, 4.45], [10.35, 7.07, 9.86], [4.04, 5.15, 3.68], [2.14, 7.63, 8.19], [1.6, 8.42, 3.57], [6.55, 6.67, 6.94], [6.11, 9.83, 10.16], [6.96, 4.91, 3.69], [5.87, 3.17, 2.47], [8.6, 5.86, 5.73], [5.01, 2.02, 10.21], [0.96, 6.48, 2.04], [8.93, 8.19, 7.44], [1.01, 9.81, 8.88], [3.77, 10.28, 8.72], [4.41, 8.21, 7.23], [2.65, 7.41, 0.25]], "Si": [[0.11, 10.21, 1.79], [8.94, 7.47, 5.94], [3.48, 6.91, 7.52], [9.09, 1.53, 5.45]]}}, "density": {"method": "The volume that VASP's r²SCAN+rVV10 gave after the learned potential's quench.", "known_error": "It was 4% from the measured density (root mean square) in 45 oxide glasses and dense films.", "g_per_cm3": 3.04}, "thermal_conductivity": {"method": "Calculated by the harmonic theory of Allen and Feldman, in r²SCAN+rVV10 without spin, by our plane-wave PAW DFT code. That relaxed the cell's atoms again at its volume, to 0.003 eV/Å, and found its force constants by perturbation theory, at 500 eV and Γ. They were interpolated to 4×4×4 wavevectors, with the long-ranged forces of the Born charges. A mode's diffusivity sums its couplings to the others by the heat flux, and we gave that sum's delta function a Gaussian's standard deviation of 1.5 meV, which is four spacings of the lower half of the modes. The modes have Bose–Einstein statistics, and the structure is frozen at every temperature. Anharmonicity, the long free paths of sound waves, any electrons' heat and a film's interfaces are left out.", "known_error": "It usually reads low, and it failed its check on films. For about 55 bulk oxide glasses at room temperature, it gave a median 0.8 of the measured value, and 0.65 to 1.1 for eight in ten. About a quarter of those were measured as diffusivities, which we multiplied by our own heat capacities. For 19 oxide and nitride films the median was 0.8 too, but that range was 0.5 to 1.6, and it predicted the changes between one laboratory's films no better than assuming none. In–Zn and In–Ga–Zn oxides read 0.45 to 0.75, and no oxide of Hf or Zr could be checked. Other temperatures are nearly unchecked, and the cold values can be much lower still, as Si₃N₄'s was at 100 K.", "at_300_k_w_per_m_k": 1.45, "along_x_y_and_z_at_300_k_w_per_m_k": [1.46, 1.35, 1.54], "by_temperature_w_per_m_k": {"100 K": 0.544, "150 K": 0.872, "200 K": 1.13, "250 K": 1.31, "300 K": 1.45, "400 K": 1.63, "500 K": 1.73, "600 K": 1.79}}, "dielectric_response": {"method": "Perturbation theory in r²SCAN+rVV10 by our DFT code, on a shifted 2×2×2 mesh, with the ions' part from the harmonic modes at Γ. One soft mode can dominate that part in a cell.", "known_error": "These weren't themselves checked against measurements. In 356 oxide cells both constants were a median 2% above those of a method in VASP, whose static constant erred by about 25% against measured oxides. That one was 1.6 to 1.8 times too high for five of nine films with much La or Zr, and only 0.4 to 0.6 of the four highest measured constants, those of Nb₂O₅, SrTa₂O₆, LaLuO₃ and a bismuth borate.", "electronic_dielectric_constant": 2.72, "static_dielectric_constant": 7.22, "mean_born_charges_e": {"Al": 2.75, "O": -1.8, "Si": 3.16}}, "run_times": ["r²SCAN+rVV10 relaxation, perturbation theory with a field and Allen–Feldman sums in our DFT code (102 atoms): 308 s on 16 vCPUs (AMD EPYC)."]}